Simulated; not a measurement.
{"formula": "SmF3", "space_group": "Pnma", "property": "lattice thermal conductivity", "of": {"temperature_K": 600}, "method": {"name": "the phonons' Boltzmann equation with three-phonon, four-phonon and isotope scattering, and wave-like tunnelling between branches, on forces from r²SCAN", "program": "Our DFT code, phono3py 4.13 and FourPhonon 1.3, with our own scripts for the force constants", "known_error": "In our test of r²SCAN near 300 K on 7 crystals with such strongly damped phonons, it was typically a factor of 1.4 from the measured value, and mostly too low."}, "notes": ["The conductivity is a mean over directions, for the perfect lattice as it is at 0 K, whether or not that survives to this temperature.", "The force constants were fitted to the forces in 86 randomly displaced supercells, with Born charges found by perturbation theory in our DFT code with r²SCAN.", "The strongest bonds set the cubic forces' share, which says little of a loosely held atom.", "The carriers' medians are weighted by the heat that each mode carries, and that of the free path needn't be the product of the other two. These medians follow whichever modes still carry the heat, so more scattering can raise them.", "Branches are counted from the lowest at each wavevector.", "The phonons' mesh has 441 wavevectors, and a listed mode's share of the heat is that of all its equivalent wavevectors together. The modes nearest Γ also stand for the longer waves that the mesh misses, so their shares, and those of the lowest frequencies, depend on the mesh.", "Tunnelling between branches is in the conductivity, and is left out of the shares of the heat and of the medians.", "The 4f levels of Sm, which scatter phonons and hold heat in a real crystal, are left out.", "An element's sites are numbered in the order in which the structure lists them.", "Wavevectors q are in the reciprocal axes of the conventional cell.", "Our tests of these vibrations against measurement had no crystal with a partly filled 4f shell in the core.", "The remaining notes are on the crystal's structure and ground state.", "Sm is calculated as trivalent, with its 4f electrons held in the core, so their moment and levels are left out. Its PAW file is pslibrary's, regenerated with an added f projector that was set by agreement with VASP.", "Sm's empty 4f level may really lie below the conduction band, and narrow the gap.", "The gap in r²SCAN is usually too narrow, unless a real 4f level lies inside it."], "caution": "Some of these results are doubtful; see the notes after them.", "structure": {"cell": {"a": 6.637, "b": 7.023, "c": 4.385}, "sites": [["Sm", "4c", 0.1318, 0.25, 0.0657], ["F", "4c", 0.4811, 0.25, 0.9241], ["F", "8d", 0.1652, 0.5647, 0.8922]], "relaxed_in": "r²SCAN", "starting_structure": "a measured one from the Crystallography Open Database"}, "values": {"conductivity_W_per_m_K": 2.4, "conductivity_by_axis_W_per_m_K": {"a": 2.6, "b": 2.6, "c": 2.0}, "isotopically_pure_conductivity_W_per_m_K": 2.4, "conductivity_in_100_nm_grains_W_per_m_K": 2.1, "conductivity_by_axis_within_one_100_nm_grain_W_per_m_K": {"a": 2.2, "b": 2.2, "c": 1.8}, "frequency_below_which_heat_is_carried_in_100_nm_grains_cm-1": {"50%": 73, "90%": 204}, "percent_of_heat_by_the_lowest_three_branches_in_100_nm_grains": 60, "lattice_thermal_diffusivity_mm2_per_s": 0.77, "isochoric_heat_capacity_MJ_per_m3_K": 3.12, "heat_carriers": {"median_free_path_nm": 9.1, "median_speed_km_per_s": 2.7, "median_lifetime_ps": 3.0, "percent_of_heat_capacity_that_carries_half_the_heat": 0.98}, "frequency_below_which_heat_is_carried_cm-1": {"50%": 64, "90%": 188}, "percent_of_heat_by_frequency_cm-1": {"0 to 50": 37, "50 to 100": 34, "100 to 150": 13, "150 to 200": 7, "200 to 250": 3, "250 to 300": 2, "over 300": 4}, "percent_of_heat_by_branch": {"1": 23, "2": 23, "3": 20, "4": 5, "5": 3, "6": 2, "7 to 48": 23}, "modes_that_carry_the_most_heat": [{"branch": 3, "at": "q = (0, 1/7, 0)", "equivalent_wavevectors": 2, "frequency_cm-1": 40, "speed_km_per_s": 5.8, "lifetime_ps": 11, "percent_of_heat": 2.9}, {"branch": 3, "at": "q = (1/7, 0, 0)", "equivalent_wavevectors": 2, "frequency_cm-1": 40, "speed_km_per_s": 5.5, "lifetime_ps": 11, "percent_of_heat": 2.8}, {"branch": 3, "at": "q = (1/7, 1/7, 0)", "equivalent_wavevectors": 4, "frequency_cm-1": 55, "speed_km_per_s": 5.4, "lifetime_ps": 6.1, "percent_of_heat": 2.6}, {"branch": 2, "at": "q = (0, 1/7, 0)", "equivalent_wavevectors": 2, "frequency_cm-1": 19, "speed_km_per_s": 2.9, "lifetime_ps": 39, "percent_of_heat": 2.4}, {"branch": 1, "at": "q = (1/7, 0, 0)", "equivalent_wavevectors": 2, "frequency_cm-1": 21, "speed_km_per_s": 2.9, "lifetime_ps": 32, "percent_of_heat": 2.3}, {"branch": 3, "at": "q = (1/7, 1/7, 1/9)", "equivalent_wavevectors": 8, "frequency_cm-1": 69, "speed_km_per_s": 4.9, "lifetime_ps": 3.3, "percent_of_heat": 2.2}, {"branch": 1, "at": "q = (0, 1/7, 0)", "equivalent_wavevectors": 2, "frequency_cm-1": 19, "speed_km_per_s": 2.8, "lifetime_ps": 36, "percent_of_heat": 2.1}, {"branch": 1, "at": "q = (0, 0, 1/9)", "equivalent_wavevectors": 2, "frequency_cm-1": 23, "speed_km_per_s": 2.7, "lifetime_ps": 23, "percent_of_heat": 1.8}], "heat_capacity_weighted_anharmonic_linewidth_percent_of_frequency": 5.8, "cubic_forces_at_classical_thermal_displacements_percent_of_harmonic": 23, "four_phonon_percent_of_heat_carrying_phonons_scattering": 8, "tunnelling_percent_of_conductivity": 21}, "ground_state": {"method": "r²SCAN", "program": "our DFT code", "energy_above_hull_meV_per_atom": 0, "magnetic_order_without_4f_moments": "none"}, "notes_on_the_results": {"notes": ["The conductivity would be 7% higher without four-phonon scattering, and unchanged in the relaxation-time approximation.", "Our own correction for the longest sound waves, which phono3py's mesh samples poorly, gives 11% of the conductivity.", "The grains' walls are taken to scatter every phonon. The conductivity in grains includes 0.52 W/(m K) of tunnelling, which was calculated again with the walls' scattering added to the modes' widths. The values by axis within one grain include tunnelling.", "Tunnelling isn't calculated again for the mean values without four-phonon scattering and with one isotope of each element, but is held at 0.52 W/(m K).", "By the fitted force constants, the lowest optical mode at Γ is 90 cm⁻¹, with 92% of its kinetic energy on Sm; and the lowest mode of the waves that double the cell, at q = (0, 1/2, 0), is 64 cm⁻¹, moving the atoms mostly along c, with 81% of its kinetic energy on Sm and 19% on F (12% on F2). A mode can be low because its atoms are heavy, so these shares needn't show which atom is held most loosely.", "At 600 K its phonons are strongly damped. Heat then also shifts their frequencies, which is left out, and can change the value by a third or more.", "A separate calculation of its harmonic spectrum, by frozen waves, found no imaginary mode at its own wavevectors."]}, "run_times": {"this_property": ["Drawing of randomly displaced supercells: 2 s on 4 vCPUs (AMD EPYC).", "Our DFT code, r²SCAN single point, 22 runs: from 17 s to 28 s (both of those: 48 atoms, 2×2×2 k-mesh) on 4 vCPUs (AMD EPYC), summing to 7.8 min.", "Our DFT code, r²SCAN single point, 68 runs: from 8 s (64 atoms, 6 k-points) to 19 s (80 atoms, 2×2×2 k-mesh) on 16 vCPUs (AMD EPYC), summing to 14 min.", "Our DFT code, r²SCAN DFPT permittivity and Born charges with their ground state (16 atoms, 48 k-points): 52 s on 16 vCPUs (AMD EPYC).", "phono3py and FourPhonon, phonon Boltzmann transport with three-phonon scattering and randomly sampled four-phonon processes, after a fit of force constants to given forces (16 atoms, 441 three-phonon q-points): 2.2 min on 16 vCPUs (AMD EPYC).", "Together these used 5.1 vCPU-hours."]}}